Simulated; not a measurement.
{"formula": "ScNbSi2O8", "space_group": "I-4m2", "property": "infrared spectrum", "method": {"name": "r²SCAN, from the harmonic vibrations at Γ and the Born charges", "program": "dft", "known_error": "In our tests of r²SCAN on 200 measured infrared and Raman lines of 41 crystals, half of the frequencies were within 1.6% and nine in ten within 7%, soft ones worst, but no intensity was compared with a measurement."}, "notes": ["By symmetry, the optical modes are 4A1 + 2B1, seen in Raman spectra alone; 7B2 + 9E, seen in both Raman and infrared spectra; and 2A2, seen in neither.", "Only a few kinds of bond are examined in naming a mode's motion, so it may also stretch others.", "The lines are at their harmonic, transverse frequencies. Stability away from Γ wasn't calculated. Intensities are areas, averaged over directions and for a mole of the formula as it's written. A relative one has the largest as 100, and is null where symmetry forbids the line. Brackets give the direction of the field that is absorbed. Only the main shares of the kinetic energy are given.", "The remaining notes are on the crystal's structure and ground state.", "In a wide-gap oxide of Ti, V, Nb, Ta, Mo or W, the gap in r²SCAN is typically 0 to 15% below the measured edge of absorption, by our tests."], "values": {"infrared_active_lines": 16, "strongest_line_cm-1": 859, "its_intensity_km_per_mol": 5642, "total_intensity_km_per_mol": 14156, "highest_polar_longitudinal_frequency_cm-1": 1115, "lines": [{"frequency_cm-1": 138, "symmetry": "A2", "relative_intensity": null, "raman_active": false, "kinetic_energy": "O 100%", "motion": "turns SiO₄ groups"}, {"frequency_cm-1": 209, "symmetry": "E (⊥ c)", "relative_intensity": 0, "raman_active": true, "kinetic_energy": "O 95%", "motion": "turns SiO₄ groups"}, {"frequency_cm-1": 232, "symmetry": "E (⊥ c)", "relative_intensity": 0, "raman_active": true, "kinetic_energy": "Sc 31%, Si 26%, O 25%"}, {"frequency_cm-1": 237, "symmetry": "B2 (∥ c)", "relative_intensity": 0, "raman_active": true, "kinetic_energy": "Sc 59%, Nb 37%"}, {"frequency_cm-1": 264, "symmetry": "A2", "relative_intensity": null, "raman_active": false, "kinetic_energy": "O 100%", "motion": "turns SiO₄ groups"}, {"frequency_cm-1": 265, "symmetry": "B1", "relative_intensity": null, "raman_active": true, "kinetic_energy": "O 100%", "motion": "bends SiO₄ groups"}, {"frequency_cm-1": 288, "symmetry": "E (⊥ c)", "relative_intensity": 60, "raman_active": true, "kinetic_energy": "O 47%, Nb 38%"}, {"frequency_cm-1": 327, "symmetry": "B2 (∥ c)", "relative_intensity": 36, "raman_active": true, "kinetic_energy": "O 54%, Nb 28%, Sc 17%", "motion": "stretches Nb–O and Sc–O"}, {"frequency_cm-1": 377, "symmetry": "E (⊥ c)", "relative_intensity": 3, "raman_active": true, "kinetic_energy": "O 55%, Sc 30%", "motion": "stretches Sc–O"}, {"frequency_cm-1": 380, "symmetry": "E (⊥ c)", "relative_intensity": 3, "raman_active": true, "kinetic_energy": "O 84%", "motion": "turns SiO₄ groups"}, {"frequency_cm-1": 405, "symmetry": "B2 (∥ c)", "relative_intensity": 0, "raman_active": true, "kinetic_energy": "O 65%, Si 32%", "motion": "shifts SiO₄ groups"}, {"frequency_cm-1": 418, "symmetry": "A1", "relative_intensity": null, "raman_active": true, "kinetic_energy": "O 100%", "motion": "bends SiO₄ groups"}, {"frequency_cm-1": 420, "symmetry": "B1", "relative_intensity": null, "raman_active": true, "kinetic_energy": "O 100%", "motion": "bends SiO₄ groups"}, {"frequency_cm-1": 429, "symmetry": "E (⊥ c)", "relative_intensity": 0, "raman_active": true, "kinetic_energy": "O 56%, Si 39%", "motion": "bends SiO₄ groups"}, {"frequency_cm-1": 548, "symmetry": "E (⊥ c)", "relative_intensity": 0, "raman_active": true, "kinetic_energy": "O 68%, Si 26%", "motion": "bends SiO₄ groups"}, {"frequency_cm-1": 563, "symmetry": "A1", "relative_intensity": null, "raman_active": true, "kinetic_energy": "O 100%", "motion": "bends SiO₄ groups"}, {"frequency_cm-1": 595, "symmetry": "B2 (∥ c)", "relative_intensity": 4, "raman_active": true, "kinetic_energy": "O 49%, Si 39%", "motion": "bends SiO₄ groups"}, {"frequency_cm-1": 635, "symmetry": "B2 (∥ c)", "relative_intensity": 3, "raman_active": true, "kinetic_energy": "O 65%, Si 33%", "motion": "bends SiO₄ groups"}, {"frequency_cm-1": 859, "symmetry": "E (⊥ c)", "relative_intensity": 100, "raman_active": true, "kinetic_energy": "O 62%, Si 37%", "motion": "stretches Si–O antisymmetrically"}, {"frequency_cm-1": 932, "symmetry": "E (⊥ c)", "relative_intensity": 0, "raman_active": true, "kinetic_energy": "O 67%, Si 32%", "motion": "stretches Si–O antisymmetrically"}, {"frequency_cm-1": 943, "symmetry": "B2 (∥ c)", "relative_intensity": 28, "raman_active": true, "kinetic_energy": "O 62%, Si 38%", "motion": "stretches Si–O antisymmetrically"}, {"frequency_cm-1": 946, "symmetry": "A1", "relative_intensity": null, "raman_active": true, "kinetic_energy": "O 100%", "motion": "stretches Si–O symmetrically"}, {"frequency_cm-1": 982, "symmetry": "A1", "relative_intensity": null, "raman_active": true, "kinetic_energy": "O 100%", "motion": "stretches Si–O symmetrically"}, {"frequency_cm-1": 1046, "symmetry": "B2 (∥ c)", "relative_intensity": 12, "raman_active": true, "kinetic_energy": "O 63%, Si 37%", "motion": "stretches Si–O antisymmetrically"}]}, "structure": {"cell": {"a": 6.491, "c": 5.913}, "sites": [["Sc", "2a", 0, 0, 0], ["Nb", "2c", 0, 0.5, 0.25], ["Si", "2b", 0, 0, 0.5], ["Si", "2d", 0, 0.5, 0.75], ["O", "8i", 0.1924, 0, 0.6754], ["O", "8i", 0.3184, 0, 0.0621]], "relaxed_in": "r²SCAN", "starting_structure": "a calculated one from the Alexandria database"}, "ground_state": {"method": "r²SCAN", "program": "dft", "energy_above_hull_meV_per_atom": 44, "magnetic_order": "none"}, "notes_on_the_results": {"notes": ["The Born charges, as means over directions and each element's atoms, are 4.02 for Sc, 6.14 for Nb, 3.81 for Si and −2.22 for O. A line's dipole needn't follow from the mean Born charges, since their principal values run from 2.61 to 4.95 for Si and from −4.08 to −1.07 for O."]}, "run_times": {"this_property": ["r²SCAN DFPT Γ-point phonons, permittivity and Born charges with their ground state (12 atoms, 72 k-points, further k-points of its own for the field's response): 23 s on 16 vCPUs (Intel Xeon)."]}}